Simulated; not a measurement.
{"formula": "TlSbS2", "space_group": "P-1", "property": "a U for most anions' p and metals' d shells, and the gap", "method": {"name": "ACBN0, starting from the crystal as relaxed in r²SCAN+rVV10", "program": "Octopus 16.4; Quantum ESPRESSO 7.5", "run_in": "PBEsol+U by ACBN0", "as_run": ["Octopus calculated a U, less its J, for each shell below, from its own orbitals and occupations by ACBN0, self-consistently in PBEsol, without spin or spin–orbit coupling and with no atom moved."], "by_quantity": ["band gap: PBEsol with ACBN0's U's"], "in_general": "ACBN0 gives most anions' p shells and most metals' filled or filling d shells a U, from their Hartree–Fock energy, self-consistently in PBEsol without spin–orbit coupling. Its orbitals aren't orthogonalised, which can change gaps by 1 eV. A magnet starts from its ground state's order, and its orbitals' states aren't searched. On 67 crystals, four magnetic, our tests missed measured gaps by 0.5 eV on average, and by up to 2.4. Octopus calculates the U's and the bands, and Quantum ESPRESSO checks the gap with the same U's. Our own scripts read the gaps from them."}, "notes": ["Octopus calculated a U, less its J, for each shell below, from its own orbitals and occupations by ACBN0, self-consistently in PBEsol, without spin or spin–orbit coupling and with no atom moved.", "The band edges were sought on the k-mesh, and at the ground state's own edges and nearest valleys."], "structure": {"cell": {"a": 6.148, "b": 6.319, "c": 11.78, "alpha": 101.37, "beta": 97.6, "gamma": 104.03}, "sites": [["Tl", "2i", 0.0606, 0.3087, 0.1613], ["Tl", "2i", 0.3987, 0.7169, 0.5841], ["Sb", "2i", 0.095, 0.2168, 0.6556], ["Sb", "2i", 0.468, 0.7854, 0.0939], ["S", "2i", 0.0877, 0.1824, 0.4058], ["S", "2i", 0.1271, 0.2134, 0.8803], ["S", "2i", 0.4863, 0.8125, 0.8613], ["S", "2i", 0.499, 0.7795, 0.3251]], "relaxed_in": "r²SCAN+rVV10", "starting_structure": "a measured one from the Crystallography Open Database"}, "values": {"band_gap_by_ACBN0_in_eV": 1.48, "mean_U_of_the_most_electronegative_anion's_p_shell_by_ACBN0_in_eV": 3.0}, "notes_on_the_results": {"notes": ["Hubbard U: Sb1 4d 18.27, Sb2 4d 18.27, Tl1 5d 13.86, Tl2 5d 13.83, S1 3p 3.00, S2 3p 3.06, S3 3p 3.02 and S4 3p 3.08 eV. No other shell gets one. A state counts towards a U by its share on that shell, so the U is smaller, often by half, where the shell's band mixes with another.", "Band gap: those U's give 1.48 eV (Quantum ESPRESSO, which checks it, gives 1.49 eV). It is indirect, and the least direct one is 1.52 eV. In plain PBEsol, on the same structure, the gap is 1.21 eV."]}, "run_times": {"this_calculation": ["Octopus, PBEsol ACBN0 self-consistent DFT+U ground state with a second run without U (16 atoms, 32 k-points, 36×38×70 real-space grid): 1.7 h on 32 vCPUs (Intel Xeon)."]}}